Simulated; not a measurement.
{"material": "amorphous SiO₂/largely crystalline HfO₂ with an oxide layer of 50% Ga and 50% Sn", "family": "dipole layers between amorphous silica and largely crystalline hafnia", "design": {"dopant": "Sn", "codopant": "Ga", "share": 50}, "added_cations_1e14_per_cm2": {"Ga": 3.63, "Sn": 3.63}, "method": "Learned potentials made this structure. NEP89 quenched the two films, and PET-MAD relaxed them, and then, with every mass set to 25 u, melted the middle of the stack at 5000 K, held it at 3200 K for 4.5 ps, cooled it to 1400 K in 9 ps and then to 100 K, and relaxed it. r²SCAN at 500 eV (PAW, Γ point, dipole correction) then relaxed it for up to 12 steps, towards 0.12 eV/Å. Atoms tagged 0 stayed where the potentials put them, and those tagged 2 moved as one body. The undoped stacks' and crystalline oxides' values were calculated beforehand in the DFT code, with the same PAW files. A threshold shift is the vacuum step of a blank, which is the same stack with a layer of HfO₂, less this stack's.", "check_against_measurements": "This method missed its check: for six elements, differences between mean shifts were 0.32 V off, where 0.25 was allowed and predicting no change gives 0.44. That supports a large change's direction, and not its size. The other quantities are unchecked. No measured shift was compared for Ga. No measured shift was compared for Sn.", "limits": "There is no silicon channel, gate metal or fixed charge, and the layer was put at the interface by hand. The potentials have no explicit long-range electrostatics. PET-MAD's energies favour large dipoles more than r²SCAN's do, so it probably exaggerates differences between layers. The slab's free faces can set its gap. The melt's height is fixed by an assumed volume for each oxide, which the added thickness mostly repeats.", "note": "This is one small glass. Its step scatters from glass to glass by 0.6 to 1.2 V, depending on the layer, so only the mean of many is a prediction. A state's shares are as the DFT code divides it among the atoms, and another division would give other shares.", "zero_of_the_shifts": "The blank only adds HfO₂ to HfO₂, which should shift nothing, yet its vacuum step lies 0.26 ± 0.05 V from that of the stack with no layer, for an unknown cause. So the zero of these shifts is unsure by about that much, and those from the blank were mostly more negative than the measured ones.", "threshold_shift_of_all_cells_V": {"mean": 0.035, "standard_error": 0.071, "cells": 122, "mean_from_the_stack_with_no_layer": 0.296}, "r2SCAN": {"vacuum_step_hafnia_less_silica_eV": -1.109, "slab_gap_eV": 2.591, "highest_filled_state_shares": {"O": 0.95, "Si": 0.0, "Hf": 0.01, "Sn": 0.0, "Ga": 0.04}, "lowest_empty_state_shares": {"O": 0.57, "Si": 0.04, "Hf": 0.07, "Sn": 0.27, "Ga": 0.06}, "threshold_shift_V": 0.655, "largest_force_left_eV_per_angstrom": 0.095, "dopants": {"Ga": {"effective_coordination_number": 4.61, "oxygen_bond_angstrom": 1.927, "share_of_its_oxygens_on_Si": 0.31, "share_of_its_oxygens_on_Hf": 0.75}, "Sn": {"effective_coordination_number": 5.08, "oxygen_bond_angstrom": 2.047, "share_of_its_oxygens_on_Si": 0.3, "share_of_its_oxygens_on_Hf": 0.7}}, "Si_O_Si_bridges": 43, "oxygens_on_one_Si": 10, "O_O_bonds": 0}, "structure_from_the_learned_potentials": {"cell_angstrom": [10.5, 10.5, 29.0], "elements": "O O Si Si Si O O O Si O O Si O O Si O Si O Si Si O O O O O Si O Si O O O O Si O Si Si O O Si O O O O Si O O O O O O Si O O Si O O O O O O Si O Si O Si Si O O O Si Si O O O O O O O Hf O O Hf O Hf O Hf Hf O Hf O Hf Hf O O Hf O O O Hf O O O O O O Hf O O Hf O O Hf O O Hf O Hf O Hf O Hf Hf Hf O Hf O Hf O O O Hf O O O O O O O O O Hf O O Hf Sn Sn Ga O Sn O O O Ga O O O O O O Ga O O Ga O O Sn", "tags": "1110001110011001101110100001111000000010001001111010111100111110101110002211112111212211122112112221222112211121111121111221221112121211221111121111111111111111111111", "positions_angstrom": [[5.097, 9.768, 11.233], [0.945, 9.498, 12.882], [0.839, 6.526, 10.89], [5.177, 0.056, 6.846], [10.236, 8.836, 7.232], [8.065, 0.122, 8.545], [3.504, 4.037, 12.111], [0.205, 0.959, 9.739], [6.843, 4.492, 13.264], [1.141, 4.42, 7.625], [4.697, 5.555, 5.665], [2.411, 4.072, 10.957], [0.067, 1.558, 13.039], [2.021, 5.082, 5.261], [1.091, 3.98, 6.059], [3.369, 8.898, 13.37], [4.905, 9.073, 12.69], [6.965, 6.523, 6.809], [9.442, 10.418, 9.543], [6.409, 5.225, 9.333], [1.078, 6.496, 9.277], [5.476, 10.496, 8.409], [7.66, 6.311, 9.148], [4.266, 1.364, 6.447], [8.49, 2.088, 6.816], [3.159, 6.142, 5.791], [2.283, 10.496, 5.475], [4.77, 0.276, 9.944], [1.072, 4.971, 11.362], [1.973, 2.6, 10.41], [5.538, 6.074, 10.41], [9.384, 10.019, 6.436], [2.674, 8.983, 5.989], [4.204, 9.258, 6.567], [2.622, 1.268, 6.459], [8.585, 3.684, 6.472], [8.774, 4.814, 7.653], [2.877, 6.382, 7.378], [1.83, 1.224, 9.592], [6.706, 0.15, 6.24], [2.934, 7.616, 5.107], [1.292, 8.655, 6.821], [2.022, 0.522, 14.744], [8.154, 0.487, 6.967], [1.854, 2.555, 5.881], [9.084, 9.865, 11.012], [2.986, 4.762, 9.568], [5.52, 9.759, 14.042], [6.958, 3.848, 9.962], [9.471, 7.399, 7.039], [6.586, 2.644, 10.952], [7.084, 4.106, 5.882], [7.382, 7.993, 11.079], [0.67, 0.281, 13.824], [5.425, 1.702, 10.366], [5.338, 7.525, 12.588], [10.009, 3.853, 5.626], [5.543, 4.683, 8.029], [1.493, 7.165, 14.252], [9.927, 7.243, 11.275], [8.833, 8.396, 11.67], [4.171, 5.111, 16.431], [1.888, 8.176, 13.074], [2.164, 1.002, 8.019], [6.382, 6.838, 11.566], [2.068, 5.464, 8.442], [8.702, 8.583, 13.257], [3.131, 0.319, 10.104], [7.983, 1.863, 11.257], [8.352, 6.4, 7.671], [6.032, 5.204, 6.555], [10.206, 9.215, 8.812], [9.4, 3.265, 22.248], [1.894, 10.126, 21.629], [9.889, 1.652, 20.216], [7.224, 5.692, 17.324], [7.67, 0.149, 19.909], [2.383, 8.851, 16.261], [3.337, 8.526, 22.078], [10.058, 10.341, 14.968], [7.572, 4.227, 20.004], [8.577, 7.262, 17.514], [9.979, 8.61, 23.893], [5.869, 3.672, 20.99], [1.925, 1.531, 23.554], [3.106, 1.49, 21.891], [6.056, 1.527, 15.734], [5.101, 5.679, 21.067], [3.389, 4.549, 18.139], [4.154, 3.308, 22.044], [8.712, 1.347, 22.044], [0.696, 10.421, 19.934], [7.603, 10.476, 16.563], [6.836, 4.682, 22.789], [5.962, 0.064, 20.998], [1.245, 3.917, 18.196], [9.791, 6.96, 22.007], [7.238, 7.673, 23.819], [5.962, 6.546, 22.868], [2.354, 10.239, 18.348], [9.905, 10.101, 21.753], [1.53, 3.482, 21.755], [2.006, 8.578, 23.708], [6.818, 2.013, 21.684], [4.688, 7.973, 16.187], [0.651, 6.852, 23.468], [1.748, 6.742, 21.769], [5.155, 3.953, 18.986], [5.893, 7.354, 19.878], [2.17, 6.613, 17.795], [1.917, 4.957, 23.777], [3.509, 8.296, 18.074], [8.929, 2.86, 17.78], [4.524, 0.249, 16.509], [8.269, 0.882, 18.234], [5.006, 9.535, 19.182], [8.745, 5.17, 22.009], [3.132, 7.949, 20.078], [0.612, 3.289, 19.978], [0.846, 1.886, 16.43], [0.988, 6.595, 19.716], [3.048, 5.102, 22.069], [0.537, 3.314, 23.449], [7.5, 8.009, 18.928], [8.407, 8.469, 22.414], [9.921, 1.349, 23.736], [0.884, 10.21, 16.611], [10.265, 5.019, 20.513], [6.288, 1.667, 17.978], [7.404, 10.263, 22.412], [5.678, 6.264, 16.082], [9.941, 5.14, 23.789], [10.059, 6.303, 18.308], [5.422, 8.318, 21.631], [7.444, 6.871, 21.351], [4.729, 1.543, 20.279], [3.967, 6.693, 23.129], [4.333, 10.45, 22.316], [8.229, 3.823, 13.804], [0.469, 8.491, 19.74], [4.109, 0.981, 18.432], [2.558, 5.041, 20.017], [4.841, 6.704, 18.33], [0.713, 10.199, 23.342], [7.036, 3.794, 18.04], [0.953, 6.702, 16.122], [2.601, 2.274, 15.627], [10.242, 8.284, 16.539], [8.08, 9.459, 14.883], [6.624, 3.339, 16.124], [7.281, 5.748, 12.357], [5.621, 5.032, 14.232], [0.017, 3.518, 16.839], [2.069, 1.652, 20.076], [3.402, 2.56, 17.416], [6.135, 3.291, 12.392], [10.111, 0.025, 18.125], [10.362, 5.069, 15.886], [4.443, 2.223, 14.694], [3.987, 9.428, 15.268], [7.542, 0.93, 14.232], [1.978, 7.433, 11.649], [3.938, 3.881, 13.882], [7.516, 7.711, 15.725], [2.365, 3.865, 14.802], [8.679, 2.054, 13.075]]}, "structure_after_r2SCAN": {"cell_angstrom": [10.5, 10.5, 29.0], "elements": "O O Si Si Si O O O Si O O Si O O Si O Si O Si Si O O O O O Si O Si O O O O Si O Si Si O O Si O O O O Si O O O O O O Si O O Si O O O O O O Si O Si O Si Si O O O Si Si O O O O O O O Hf O O Hf O Hf O Hf Hf O Hf O Hf Hf O O Hf O O O Hf O O O O O O Hf O O Hf O O Hf O O Hf O Hf O Hf O Hf Hf Hf O Hf O Hf O O O Hf O O O O O O O O O Hf O O Hf Sn Sn Ga O Sn O O O Ga O O O O O O Ga O O Ga O O Sn", "tags": "1110001110011001101110100001111000000010001001111010111100111110101110002211112111212211122112112221222112211121111121111221221112121211221111121111111111111111111111", "positions_angstrom": [[5.076, 9.674, 11.1], [0.927, 9.451, 12.628], [0.749, 6.441, 10.765], [5.177, 0.056, 6.846], [10.236, 8.836, 7.232], [8.065, 0.122, 8.545], [3.433, 4.174, 12.17], [0.198, 0.974, 9.733], [6.891, 4.408, 13.182], [1.141, 4.42, 7.625], [4.697, 5.555, 5.665], [2.39, 4.087, 10.972], [0.103, 1.548, 12.784], [2.021, 5.082, 5.261], [1.091, 3.98, 6.059], [3.277, 8.744, 13.15], [4.826, 9.094, 12.584], [6.965, 6.523, 6.809], [9.439, 10.425, 9.538], [6.385, 5.241, 9.343], [0.997, 6.464, 9.17], [5.476, 10.496, 8.409], [7.648, 6.305, 9.141], [4.266, 1.364, 6.447], [8.49, 2.088, 6.816], [3.159, 6.142, 5.791], [2.283, 10.496, 5.475], [4.73, 0.26, 9.903], [0.973, 4.904, 11.263], [2.035, 2.591, 10.42], [5.518, 6.093, 10.432], [9.384, 10.019, 6.436], [2.674, 8.983, 5.989], [4.204, 9.258, 6.567], [2.622, 1.268, 6.459], [8.585, 3.684, 6.472], [8.774, 4.814, 7.653], [2.877, 6.382, 7.378], [1.827, 1.228, 9.591], [6.706, 0.15, 6.24], [2.934, 7.616, 5.107], [1.292, 8.655, 6.821], [2.088, 0.454, 14.456], [8.154, 0.487, 6.967], [1.854, 2.555, 5.881], [9.084, 9.843, 11.004], [2.976, 4.794, 9.589], [5.173, 10.031, 13.862], [6.92, 3.847, 9.937], [9.471, 7.399, 7.039], [6.554, 2.606, 10.879], [7.084, 4.106, 5.882], [7.351, 7.994, 11.025], [0.714, 0.262, 13.531], [5.35, 1.693, 10.339], [5.451, 7.6, 12.673], [10.009, 3.853, 5.626], [5.543, 4.683, 8.029], [1.317, 7.114, 14.039], [9.858, 7.175, 11.117], [8.823, 8.339, 11.575], [4.011, 5.082, 15.931], [1.791, 8.08, 12.86], [2.164, 1.002, 8.019], [6.393, 6.836, 11.587], [2.068, 5.464, 8.442], [8.794, 8.368, 13.172], [3.095, 0.281, 10.098], [7.945, 1.789, 11.094], [8.352, 6.4, 7.671], [6.032, 5.204, 6.555], [10.206, 9.215, 8.812], [9.351, 3.2, 21.917], [1.846, 10.06, 21.298], [9.914, 1.626, 19.919], [7.068, 5.528, 16.92], [7.662, 0.136, 19.636], [2.057, 8.779, 16.018], [3.288, 8.461, 21.746], [10.095, 10.4, 14.682], [7.471, 4.074, 19.578], [8.348, 7.083, 17.193], [9.93, 8.544, 23.561], [5.807, 3.551, 20.613], [1.876, 1.466, 23.223], [3.057, 1.424, 21.56], [5.923, 1.262, 15.359], [5.03, 5.585, 20.728], [3.296, 4.559, 17.719], [4.105, 3.242, 21.713], [8.663, 1.281, 21.712], [0.638, 10.359, 19.637], [7.545, 10.352, 16.322], [6.787, 4.617, 22.457], [5.917, 0.01, 20.671], [1.146, 3.956, 17.811], [9.742, 6.894, 21.676], [7.189, 7.607, 23.488], [5.913, 6.481, 22.536], [2.225, 10.189, 18.079], [9.856, 10.036, 21.422], [1.481, 3.416, 21.423], [1.957, 8.512, 23.377], [6.777, 1.959, 21.407], [4.405, 8.04, 15.824], [0.603, 6.787, 23.136], [1.7, 6.676, 21.438], [5.054, 3.938, 18.577], [5.689, 7.224, 19.569], [2.116, 6.591, 17.474], [1.869, 4.891, 23.446], [3.409, 8.325, 17.706], [8.887, 2.793, 17.43], [4.279, 0.19, 16.317], [8.161, 0.867, 17.927], [4.88, 9.573, 18.89], [8.696, 5.104, 21.678], [3.236, 7.795, 19.753], [0.61, 3.262, 19.61], [0.782, 1.81, 16.199], [0.967, 6.516, 19.382], [3.0, 5.037, 21.737], [0.488, 3.249, 23.117], [7.319, 7.854, 18.603], [8.359, 8.404, 22.083], [9.872, 1.284, 23.405], [0.736, 10.258, 16.402], [10.189, 4.971, 20.107], [6.161, 1.567, 17.674], [7.356, 10.197, 22.081], [5.523, 6.394, 15.782], [9.892, 5.075, 23.458], [10.078, 6.46, 17.873], [5.373, 8.252, 21.299], [7.374, 6.8, 21.016], [4.735, 1.556, 20.002], [3.918, 6.627, 22.798], [4.284, 10.385, 21.984], [8.315, 3.714, 13.6], [0.533, 8.422, 19.47], [3.956, 0.994, 18.211], [2.487, 4.939, 19.663], [4.766, 6.676, 17.861], [0.664, 10.134, 23.011], [6.903, 3.642, 17.6], [0.715, 6.735, 15.908], [2.554, 2.198, 15.393], [9.792, 8.301, 16.065], [8.297, 9.286, 14.792], [6.704, 2.995, 15.698], [7.303, 5.706, 12.3], [5.68, 5.011, 14.121], [-0.052, 3.512, 16.44], [2.108, 1.605, 19.7], [3.295, 2.559, 17.157], [6.142, 3.215, 12.338], [9.965, -0.092, 17.882], [10.135, 5.102, 15.594], [4.321, 2.264, 14.551], [3.619, 9.536, 14.967], [7.549, 0.663, 13.943], [1.928, 7.332, 11.459], [3.826, 4.035, 13.982], [7.239, 7.665, 15.494], [2.113, 3.786, 14.681], [8.672, 1.912, 12.905]]}, "run_times": ["melt and quench of 2 cells with the learned potential PET-MAD, 64 runs (166 atoms): 2,485 to 5,979 s each on 4 vCPUs (AMD EPYC, Intel Xeon).", "r²SCAN relaxation, 128 runs (166 atoms): 150 to 1,558 s each on 16 vCPUs (AMD EPYC, Intel Xeon).", "HSE06 single point, 4 runs (166 atoms): 434 to 637 s each on 16 vCPUs (AMD EPYC)."]}